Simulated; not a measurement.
{"film": "amorphous Ga–Zn oxide (Ga:Zn = 1:1)", "defect": "an oxygen vacancy", "method": "Plane-wave PAW DFT in VASP 6.6.1, with the potentials In_d, Ga_d_GW, Zn, O and H, at 450 eV, in a periodic amorphous cell of about 72 metal atoms, made self-consistent at the one k-point (¼, ¼, ¼). Each run begins with a rough one in PBEsol, which in a charged cell gives a BRMIX warning, as it starts from neutral atoms. Every run is a single point at a structure that r²SCAN relaxed in our DFT code, in a cell that a learned potential had quenched. A defect's structure is a minimum from a search about one site. It needn't be the lowest there, nor its charge the stable one. The cell has one defect for about 100 O, and a uniform background cancels any charge. Its O are matched to the perfect film's by the least movement, which also names any vacant site, and a distance from the defect is from the nearest of that site and its H. r²SCAN and LAK are meta-GGAs, and HSE06 is a screened hybrid. A hyperfine coupling, as ESR or ENDOR sees it, is between the cell's one unpaired electron and a nucleus, with the atoms at rest, scalar relativity and no spin–orbit coupling. It has an isotropic (Fermi contact) part and a dipolar one, and its principal values include both. The core's polarisation is included for O, and left out for the metals. The nuclear g-factors are 5.586 for ¹H, −0.758 for ¹⁷O, 1.231 for ¹¹⁵In, 1.344 for ⁶⁹Ga and 0.350 for ⁶⁷Zn, from PySCF's table. An atom's spin is that within its own sphere, so the atoms' spins add up to less than one, and H's small sphere holds only about 37% of a neutral H atom's. The spread is the share of the atoms over which the spin lies, by the participation ratio of their spins' sizes. The pattern's standard deviation is that in field of all the ESR lines together, resolved splittings included, from the couplings of all the cell's In, Ga and H, taken as those isotopes, over all directions, at a g of 2 and in a much greater field. It isn't one line's width, and where one nucleus gives most of it, ESR may see separate lines. In, Ga and Zn count as bonded to O within 2.65, 2.35 and 2.5 Å, and to H within 2.45, 2.2 and 2.25, and H to O within 1.3.", "film's_making": "The film is modelled by 8 cubic, periodic and stoichiometric cells of 162 atoms, with no surface and no hydrogen of their own. A learned potential cooled each from a melt, at 10 K/ps from 1,900 to 700 K, at no pressure. r²SCAN relaxed the cells to zero pressure, though a cube keeps a shear stress of about 1 GPa, and aged them: it put a vacancy (neutral, and +2) or a proton at each O, or a hydride beside each metal atom, relaxed, undid that and relaxed again, and kept any form that was over 0.04 eV lower with no O–O or metal–metal bond. A wider search can still find lower ones. A sputtered or ALD film isn't made so, and its structure may differ.", "known_errors": "Such a form is almost never the stable one, and many sites have none. Of about 2,100, 99% lay over the mean of the two neighbouring charges in HSE06, and a neutral H atom by 1.7 to 3.2 eV. In eight small radicals in r²SCAN, each element's largest principal values were on average within 3% of those of PySCF with all electrons. In another, whose spin lies in a p orbital of O, r²SCAN's isotropic part there was 50% too large, and HSE06's 4%. At a Zn with spin in its d shell, the core's term that is left out can exceed the isotropic coupling. In six defects' cells in r²SCAN, four k-points moved the largest isotropic coupling by at most 3%, though in three the gap closed, so a larger cell, which wasn't tried, might not hold the electron so. LAK's and HSE06's values are at r²SCAN's structure, and would differ at their own. No second code has repeated a film.", "lab_check": "Against the largest principal values at ten nuclei, of interstitial Zn in ZnSe, H in CaF₂, muonium in MgO and the radicals ZnH, GaO and InO, HSE06's median miss was 5%, with eight within 30%, which passes our bars of 15% and three quarters. r²SCAN's was 5%, and LAK's 6%. But the only Ga and In among them, in GaO and InO, were 46 and 68% too small in HSE06, 30 and 44% in r²SCAN, and 10 and 12% in LAK. We found no measured coupling of a vacancy, or in a film.", "series": "Hyperfine couplings: oxygen vacancies in amorphous Ga–Zn oxide (Ga:Zn = 1:1)", "cell": {"name": "cell 1, site 151", "atoms_with_no_defect": "Ga36 Zn36 O90", "side_Å": 12.61, "film's_density_g/cm³": 5.17}, "charge": "+1", "metals_about_the_vacant_site_in_the_perfect_film": "Ga2Zn2", "atoms_within_4_Å_of_the_defect_or_described_below,_by_their_numbers_in_this_cell,_xyz_in_Å": "the vacant site: 0.00 0.00 0.00; Ga 15: -0.19 -1.59 -0.56; Zn 56: 1.67 0.67 -0.92; Ga 29: -1.36 1.75 -1.06; O 132: 0.84 -2.22 0.85; Zn 45: -0.97 1.20 2.16; O 107: -2.27 0.21 -1.46; O 145: 0.37 2.00 -1.78; O 77: -1.43 2.23 0.68; Zn 59: 1.53 -0.95 2.28; O 130: 0.97 1.18 2.48; O 113: 0.47 -2.38 -2.10; O 119: -1.72 -2.59 -0.89; O 106: 2.83 1.58 0.18; O 76: 2.50 -0.43 -2.24; O 151: -0.16 -1.27 3.21; Zn 36: 2.19 2.59 1.61; Zn 60: 0.51 1.11 -3.58; Ga 27: -3.88 -0.17 -0.59; Ga 31: 0.58 -3.91 1.56; Zn 66: 0.83 3.94 -1.65", "electrons": "one more than O²⁻, OH⁻, H⁻ and H₂ need", "spin's_spread": {"r²SCAN": 0.042, "LAK": 0.043, "HSE06": 0.036}, "atom_with_the_most_spin_in_its_sphere": {"r²SCAN": "Ga 15", "LAK": "Ga 15", "HSE06": "Ga 15"}, "nuclei,_which_are_any_H_and_the_atoms_with_the_most_spin_or_contact_density": [{"nucleus": "⁶⁹Ga of atom 15", "neighbours": "O at 1.85, 1.85 and 1.85 Å; nearest metal Ga at 2.80 Å", "from_the_defect_Å": 1.7, "in_the_perfect_film": "O at 1.83, 1.83, 1.84 and 1.85 Å; nearest metal Ga at 2.79 Å", "moved_from_there_Å": 0.23, "spin_in_s,_p_and_d": {"r²SCAN": "0.097 0.106 0.006", "LAK": "0.099 0.104 0.004", "HSE06": "0.100 0.109 0.008"}, "isotropic_coupling_MHz": {"r²SCAN": 1850, "LAK": 1922, "HSE06": 1896}, "principal_values_MHz": {"r²SCAN": [1783, 1785, 1983], "LAK": [1850, 1853, 2063], "HSE06": [1825, 1828, 2035]}}, {"nucleus": "¹⁷O of atom 132", "neighbours_(and_how_many_O_each_metal_has)": "Ga at 1.85 Å (4 O), Ga at 1.85 Å (3 O), Zn at 2.04 Å (4 O)", "from_the_defect_Å": 2.52, "in_the_perfect_film": "Ga at 1.83 Å (4 O), Ga at 1.83 Å (4 O), Zn at 2.05 Å (4 O)", "moved_from_there_Å": 0.2, "spin_in_s,_p_and_d": {"r²SCAN": "0.009 0.057 0.000", "LAK": "0.009 0.062 0.000", "HSE06": "0.010 0.056 0.000"}, "isotropic_coupling_MHz": {"r²SCAN": -85, "LAK": -87, "HSE06": -86}, "principal_values_MHz": {"r²SCAN": [-73, -74, -108], "LAK": [-75, -76, -109], "HSE06": [-74, -74, -109]}}, {"nucleus": "⁶⁷Zn of atom 56", "neighbours": "O at 1.84, 1.91 and 2.05 Å; nearest metal Zn at 2.87 Å", "from_the_defect_Å": 2.02, "in_the_perfect_film": "O at 1.84, 1.92, 2.03 and 2.18 Å; nearest metal Zn at 2.84 Å", "moved_from_there_Å": 0.06, "spin_in_s,_p_and_d": {"r²SCAN": "0.013 0.027 0.015", "LAK": "0.012 0.027 0.015", "HSE06": "0.015 0.029 0.012"}, "isotropic_coupling_MHz": {"r²SCAN": 57.8, "LAK": 49.7, "HSE06": 63.7}, "principal_values_MHz": {"r²SCAN": [49.9, 52.3, 71.2], "LAK": [41.4, 43.7, 63.9], "HSE06": [56.1, 57.9, 77.0]}}, {"nucleus": "¹⁷O of atom 113", "neighbours_(and_how_many_O_each_metal_has)": "Ga at 1.81 Å (4 O), Ga at 1.85 Å (3 O), Ga at 1.92 Å (5 O)", "from_the_defect_Å": 3.21, "in_the_perfect_film": "Ga at 1.81 Å (4 O), Ga at 1.85 Å (4 O), Ga at 1.93 Å (5 O)", "moved_from_there_Å": 0.06, "spin_in_s,_p_and_d": {"r²SCAN": "0.003 0.044 0.000", "LAK": "0.003 0.045 0.000", "HSE06": "0.003 0.043 0.000"}, "isotropic_coupling_MHz": {"r²SCAN": -26.9, "LAK": -29.1, "HSE06": -26.9}, "principal_values_MHz": {"r²SCAN": [-17.6, -17.9, -45.3], "LAK": [-20.1, -20.3, -47.0], "HSE06": [-17.5, -17.8, -45.2]}}, {"nucleus": "⁶⁹Ga of atom 31", "neighbours": "O at 1.85, 1.86, 1.87 and 1.88 Å; nearest metal Zn at 3.00 Å", "from_the_defect_Å": 4.25, "in_the_perfect_film": "O at 1.83, 1.85, 1.86 and 1.87 Å; nearest metal Zn at 3.01 Å", "moved_from_there_Å": 0.16, "spin_in_s,_p_and_d": {"r²SCAN": "0.006 0.006 0.001", "LAK": "0.006 0.006 0.001", "HSE06": "0.006 0.006 0.001"}, "isotropic_coupling_MHz": {"r²SCAN": 122, "LAK": 113, "HSE06": 106}, "principal_values_MHz": {"r²SCAN": [118, 118, 131], "LAK": [109, 109, 122], "HSE06": [102, 102, 115]}}, {"nucleus": "⁶⁷Zn of atom 66", "neighbours": "O at 1.91, 2.00, 2.06 and 2.09 Å; nearest metal Zn at 2.66 Å", "from_the_defect_Å": 4.35, "in_the_perfect_film": "O at 1.91, 1.95, 2.08 and 2.08 Å; nearest metal Zn at 2.64 Å", "moved_from_there_Å": 0.05, "spin_in_s,_p_and_d": {"r²SCAN": "0.002 0.001 0.000", "LAK": "0.002 0.001 0.000", "HSE06": "0.002 0.001 0.000"}, "isotropic_coupling_MHz": {"r²SCAN": 10.0, "LAK": 8.8, "HSE06": 8.5}, "principal_values_MHz": {"r²SCAN": [9.6, 9.7, 10.5], "LAK": [8.5, 8.5, 9.4], "HSE06": [8.3, 8.3, 9.1]}}], "ESR_pattern's_standard_deviation_mT": {"whole": {"r²SCAN": 74.2, "LAK": 77.0, "HSE06": 76.0}, "without_the_nucleus_that_adds_most": {"r²SCAN": 5.0, "LAK": 4.7, "HSE06": 4.4}}, "run_times": ["r²SCAN single point with spin, and hyperfine couplings, in VASP (161 atoms): 1,458 s on 16 vCPUs (AMD EPYC).", "LAK single point with spin, and hyperfine couplings, in VASP (161 atoms): 1,839 s on 16 vCPUs (AMD EPYC).", "HSE06 single point with spin, and hyperfine couplings, in VASP (161 atoms): 3,306 s on 32 vCPUs (AMD EPYC)."]}